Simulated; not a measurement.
{"property": "adsorption energy", "adsorbate": "CF2", "adsorbate_name": "difluorocarbene", "adsorbate_formula": "CF2", "surface": "bare Cu(110)", "series": ["Adsorption of CF2 on bare Cu, changing the face"], "definition": "The energy of the slab with one adsorbate, less those of the relaxed clean slab and the free adsorbate, so that a negative one means binding. It has no zero-point, thermal or spin–orbit term.", "method": "Plane-wave PAW DFT, with a dipole correction and Gaussian smearing of 0.2 eV, extrapolated to none. r²SCAN+rVV10 relaxed the slabs at a cutoff of 570 eV with a shifted 2×2 mesh, and their energies are single points with a shifted 4×4 mesh. rev-vdW-DF2 and vdW-DF2 each relaxed the lowest structure and its references again, with no search of its own (so a looser form may be lower in it) and with the slab scaled to its own lattice, at 510 eV (570 for vdW-DF2). The free adsorbate is in a box, at Γ with 0.01 eV of smearing. The DFT code's cutoffs are the middle of a smooth edge, and its single points have its search for lower electronic states. The slab's runs have no spin.", "slab": "The slab was cut from the bulk crystal, with 6 atomic layers. The lowest 2 are held at the bulk's places. Its cell has 72 Cu, and one adsorbate on one side, which is 0.93 per nm².", "search": "The learned potential PET-MAD with D3 and another learned potential proposed poses from 208 starts and 24 further moves. DFT took a few steps in 10 trials, and went on to relax 4. The search was for the whole molecule, and didn't look for its reactions, whose products may lie much lower. Starts were put in contact, so a barrier may lie between the gas and a structure here.", "known_errors": "Against 21 measured energies of atoms, CH₃, CO and NO on late transition metals, most at a higher coverage than ours, r²SCAN+rVV10 failed our check. It missed them by 0.55 eV on average (23% of their mean), always binding too strongly, and changes between like cases by 0.14 eV (38%). The other methods' errors in the energies were 20% in rev-vdW-DF2, 8% in vdW-DF2 and 8% in RPBE. For CO and NO alone r²SCAN+rVV10's error was 51%, and it put CO on another site on 4 of 5 metals where it is measured on top. None of those adsorbates had F. Against the RPA on its own structures, on Cu, Ru, Mo and TiN, r²SCAN+rVV10 bound molecules more strongly by 0.42 eV on average (44%, in 38 cases), and atoms and radicals by 0.45 eV (12%, in 17). rev-vdW-DF2 did so by 21% and 13%. In 70 random cases, two searches that were at least as thorough as this one differed by over 0.05 eV in five (by up to 1.2 eV, or about 50%), and in a sixth only one of them found a minimum with the molecule whole. So a lower structure is missed in a few per cent or more. In 25 cases, 1.3 to 2 times the area moved the energy by 0.02 eV on average (1%), and 0.19 at most. On ten metallic faces two more held layers moved CO's and O's energies by 0.06 eV on average (2%), and by 0.13 at most.", "adsorption_energy_eV": {"r²SCAN+rVV10": -2.03, "rev-vdW-DF2": -1.8, "vdW-DF2": -1.38}, "agreement": "The 3 functionals agree on the sign. They span 0.65 eV, or 32% of r²SCAN+rVV10's value.", "in_r²SCAN+rVV10": {"geometry": {"about": "A bond here is a distance within 0.4 Å of the sum of two covalent radii, or 0.3 Å with H.", "binding": "Its C is bonded to 2 Cu of the surface.", "bonds_to_the_surface": {"adsorbate C (which had bonds to 2 F) to surface Cu": {"ang": [1.97, 1.97], "bond_index_ICOBI": [0.42, 0.42]}}, "height_of_its_lowest_C_over_the_outermost_Cu_ang": 1.61, "its_most_changed_bonds_free_and_adsorbed_ang": {"C–F": [[1.305, 1.338], [1.305, 1.337]]}, "angles_free_and_adsorbed_deg": {"at its bonded C": [[104.5], [105.9]]}, "largest_move_in_the_slab_but_for_H_ang": {"Cu": 0.09}, "shortest_distance_to_its_periodic_images_ang": 8.55}, "parts_of_the_energy_eV": {"straining_the_slab": 0.07, "straining_the_adsorbate": 0.06, "joining_the_two_in_those_shapes": -2.16}, "rVV10's_term_within_the_whole_eV": -0.18, "bader_charges_e": {"net_on_the_adsorbate's_atoms": -0.36, "at_its_closest_bonds_before_and_after": {"adsorbate C (which had bonds to 2 F)": [1.37, 0.99], "surface Cu": [0.0, 0.16]}}, "dipole_of_the_free_adsorbate_debye": 0.68, "work_function_clean_and_covered_eV": [4.53, 4.73], "d_band_centre_of_the_clean_site_from_the_fermi_level_eV": {"Cu": -2.44}, "vibrations": {"about": "Harmonic and unscaled. The slab is fixed but for atoms bonded to the adsorbate (unless 6.5 or more times as heavy as their partner), so some modes are partly the slab's. The zero-point change is with all of it fixed. The adsorbed list has only modes with over 12% of their kinetic energy on the adsorbate. Modes against the surface are rough, and those under 100 cm⁻¹ aren't listed.", "free_per_cm": [1214, 1086, 669], "adsorbed_per_cm": [1082, 1044, 617, 298, 297, 224, 215, 146, 120], "change_of_zero_point_energy_on_adsorption_eV": 0.05}, "other_relaxed_structures": [{"binding": "Its C is bonded to 1 Cu of the surface.", "closest_bonds": ["adsorbate C (which had bonds to 2 F) to surface Cu, 1.84 Å"], "energy_from_the_same_zero_eV": -1.77}], "structure": {"about": "In Å, from the slab's nearest atom, with z along the outward normal.", "cell_ang": [[10.07, 0.0, 0.0], [0.0, 10.681, 0.0], [0.0, 0.0, 23.0]], "adsorbate": ["C 1.24 -0.01 1.53", "F 1.24 -1.09 2.33", "F 1.24 1.04 2.35"], "nearest_atoms_of_the_slab": ["Cu 0.00 0.00 0.00", "Cu 2.47 0.00 0.00", "Cu 1.24 -1.81 -1.28", "Cu 1.24 1.81 -1.28", "Cu -0.02 -3.57 -0.09", "Cu 2.50 -3.57 -0.09", "Cu -0.02 3.56 -0.09", "Cu 2.50 3.56 -0.09", "Cu -2.52 0.00 -0.08", "Cu 5.00 0.00 -0.08"]}}, "as_the_other_functionals_relaxed_it": {"rev-vdW-DF2": {"lattice_longer_by_percent": 1.3, "bond_from_its_C_to_Cu_ang": 1.99}, "vdW-DF2": {"lattice_longer_by_percent": 5.4, "bond_from_its_C_to_Cu_ang": 2.04}}, "orbital_levels_from_the_vacuum_eV": {"about": "An empty level within 1.2 eV of the vacuum is left out.", "r²SCAN+rVV10": {"free_adsorbate": {"highest_filled": -7.59, "lowest_empty": -3.33}}}, "runs_below": "They are those on the slab with its adsorbate, and any that ran out of memory. The references' had like inputs, and are left out with their warnings. The first steps were stopped after six on purpose, which the DFT code can call a failure.", "run_times": ["relaxations with a learned potential, and not DFT (75 atoms): 20 s on one shared H100.", "search for poses with the learned potential PET-MAD-S 1.6.0 and D3 (75 atoms): 439 s on 16 vCPUs (Intel Xeon).", "r²SCAN+rVV10 first steps from several poses in the DFT code, 3 runs (75 atoms): 296 to 1,248 s each on 8 vCPUs (AMD EPYC, Intel Xeon).", "r²SCAN+rVV10 relaxation, 3 runs (75 atoms): 178 to 271 s each on 8 vCPUs (AMD EPYC, Intel Xeon).", "r²SCAN+rVV10 forces at displaced structures, for vibrations, in the DFT code (75 atoms): 3,464 s on 8 vCPUs (Intel Xeon).", "r²SCAN+rVV10 single point, 2 runs (75 atoms): 207 to 1,280 s each on 16 vCPUs (AMD EPYC, Intel Xeon).", "rev-vdW-DF2 relaxation (75 atoms): 213 s on 8 vCPUs (Intel Xeon).", "rev-vdW-DF2 single point (75 atoms): 67 s on 16 vCPUs (AMD EPYC).", "vdW-DF2 relaxation (75 atoms): 466 s on 8 vCPUs (Intel Xeon).", "vdW-DF2 single point (75 atoms): 127 s on 16 vCPUs (Intel Xeon)."]}